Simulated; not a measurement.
{"formula": "GaTe", "space_group": "C2/m", "property": "Seebeck coefficient against doping and temperature", "of": {"carriers": "electrons"}, "method": {"name": "Boltzmann equation at a constant relaxation time, on HSE06's bands with spin–orbit coupling, as our own script fitted them to its levels and r²SCAN's", "program": "The DFT code and BoltzTraP2 26.3.1", "known_error": "In our only tests with gaps over 1 eV in r²SCAN, on three oxides and TiCoSb, whose gaps reach 2.2 eV, it fell short of all 14 measured coefficients, typically by a third. Our checks add no k-points between the lines that a note describes, so a value can occasionally be off by several times what they show, above all where many bands cross near an edge, as in a supercell."}, "notes": ["Each mass is that of one parabolic band with as many electrons and the same conductivity or Seebeck coefficient.", "The values without an axis are for grains of all orientations side by side. In so low a symmetry the axes are the conductivity's principal ones, which are found anew at each doping and temperature.", "While one sign of carrier conducts, the coefficient depends on how the relaxation time changes with energy, and not on its length. The second set of values has scattering in proportion to the density of states, which in doped crystals missed measurements by more, nearly always falling short, and sometimes had the wrong sign.", "Doping only moves the Fermi level in the static crystal's bands, which is crude at 10²¹ per cm³. Phonon drag and polarons are left out, and whether the crystal can be so doped or so heated isn't calculated.", "The remaining notes are on the crystal's structure and ground state.", "The gap in r²SCAN+rVV10 is typically 20 to 30% too narrow, by our tests."], "caution": "Some of these results are doubtful; see the notes after them.", "values": {"net_doping_per_cm3": [1e+18, 1e+19, 1e+20, 1e+21], "seebeck_coefficient_microvolt_per_K": {"300 K": [-460, -270, -123, -46], "600 K": [-583, -387, -206, -89], "900 K": [-658, -461, -271, -126]}, "seebeck_coefficient_with_scattering_by_density_of_states_microvolt_per_K": {"300 K": [-381, -190, -50, 9], "600 K": [-490, -294, -120, -15], "900 K": [-559, -362, -175, -43]}, "seebeck_coefficient_by_axis_microvolt_per_K": {"best conducting": {"300 K": [-452, -260, -109, -46], "600 K": [-570, -374, -196, -89], "900 K": [-649, -452, -265, -125]}, "second": {"300 K": [-446, -255, -114, -42], "600 K": [-572, -378, -212, -87], "900 K": [-665, -468, -282, -124]}, "third": {"300 K": [-564, -377, -181, -49], "600 K": [-638, -438, -224, -94], "900 K": [-672, -474, -276, -132]}}, "conductivity_over_relaxation_time_1e18_per_ohm_m_s": {"300 K": [0.095, 0.93, 8.0, 50], "600 K": [0.076, 0.75, 6.9, 49], "900 K": [0.062, 0.62, 5.9, 46]}, "conductivity_over_relaxation_time_by_axis_1e18_per_ohm_m_s": {"best conducting": {"300 K": [0.18, 1.7, 14, 78], "600 K": [0.13, 1.3, 11, 75], "900 K": [0.1, 1.0, 9.4, 71]}, "second": {"300 K": [0.083, 0.8, 6.2, 43], "600 K": [0.059, 0.58, 5.3, 42], "900 K": [0.048, 0.48, 4.7, 39]}, "third": {"300 K": [0.025, 0.26, 4.2, 30], "600 K": [0.04, 0.4, 4.2, 30], "900 K": [0.038, 0.38, 3.7, 29]}}, "undoped_seebeck_coefficient_microvolt_per_K": {"900 K": -247}, "undoped_seebeck_coefficient_with_scattering_by_density_of_states_microvolt_per_K": {"900 K": -39}, "undoped_seebeck_coefficient_by_axis_microvolt_per_K": {"best conducting": {"900 K": -516}, "second": {"900 K": 285}, "third": {"900 K": -855}}, "undoped_conductivity_over_relaxation_time_1e18_per_ohm_m_s": {"900 K": 0.0004}, "undoped_conductivity_over_relaxation_time_by_axis_1e18_per_ohm_m_s": {"best conducting": {"900 K": 0.00053}, "second": {"900 K": 0.00048}, "third": {"900 K": 0.00018}}, "undoped_carriers_of_each_sign_per_cm3": {"900 K": 3800000000000000.0}, "fermi_level_above_the_conduction_band_bottom_eV": {"300 K": [-0.07, -0.01, 0.08, 0.29], "600 K": [-0.21, -0.09, 0.05, 0.27], "900 K": [-0.38, -0.2, -0.02, 0.24]}, "conductivity_mass_in_electron_masses": {"300 K": [0.3, 0.3, 0.35, 0.56], "600 K": [0.37, 0.38, 0.41, 0.58], "900 K": [0.45, 0.45, 0.47, 0.61]}, "seebeck_mass_in_electron_masses": {"300 K": [0.77, 0.8, 1.0, 1.5], "600 K": [1.0, 1.0, 1.1, 1.6], "900 K": [1.2, 1.2, 1.3, 1.6]}, "highest_power_factor_over_relaxation_time_1e10_W_per_m_K2_s": {"300 K": 12, "600 K": 39, "900 K": 73}, "doping_at_that_power_factor_per_cm3": {"300 K": 1e+20, "600 K": 1e+21, "900 K": 1e+21}, "seebeck_coefficient_at_that_power_factor_microvolt_per_K": {"300 K": -115, "600 K": -89, "900 K": -126}, "with_a_coefficient_of_at_least_100_microvolt_per_K": {"highest_power_factor_over_relaxation_time_1e10_W_per_m_K2_s": {"600 K": 36}, "doping_at_that_power_factor_per_cm3": {"600 K": 7e+20}, "seebeck_coefficient_at_that_power_factor_microvolt_per_K": {"600 K": -100}}, "gap_of_these_bands_eV": 1.61}, "structure": {"cell": {"a": 17.595, "b": 4.084, "c": 10.543, "beta": 105.3}, "sites": [["Ga", "4i", 0.0629, 0, 0.0824], ["Ga", "4i", 0.2604, 0, 0.6986], ["Ga", "4i", 0.3623, 0, 0.583], ["Te", "4i", 0.0409, 0, 0.3253], ["Te", "4i", 0.3395, 0, 0.3249], ["Te", "4i", 0.345, 0, 0.9482]], "relaxed_in": "r²SCAN+rVV10", "starting_structure": "a measured one from the Crystallography Open Database"}, "ground_state": {"method": "r²SCAN+rVV10", "program": "dft", "energy_above_hull_meV_per_atom": 0, "magnetic_order": "none"}, "notes_on_the_results": {"notes": ["The bands are r²SCAN's, corrected by a fit to HSE06's own levels at 48 k-points. Near the edges the fit misses a point that is left out of it by about 8 meV, on average.", "The bands have a gap of 1.61 eV, against a gap of 1.28 eV in r²SCAN with spin–orbit coupling.", "Within 0.3 eV of their bottom, the conduction bands have minima at a point near k = (0.96, 0, −0.31) (2 valleys), at a point near k = (0.14, 0.41, −0.5) (2 valleys, 0.08 eV higher), at a point near k = (0.75, 0, 0.22) (2 valleys, 0.23 eV higher) and at a point near k = (0.27, 0.5, −0.47) (2 valleys, 0.29 eV higher). Here k is in the reciprocal axes of the conventional cell. Valleys with a barrier of under 15 meV between them count as one. Where two bands cross, the interpolation can make the crossing look like a valley.", "The sums count the calculated bands' states within 1.2 eV of the band edges, with BoltzTraP2's limit on the Fermi function's argument (fd._FD_XMAX) set to 60. For the second set, our script finds the mean squared velocity at each energy in bins of 0.005 meV, on up to eight randomly shifted k-meshes.", "BoltzTraP2 interpolated the bands from 1,004 k-points that symmetry leaves distinct, and misses further points near the edges by about 1 meV. The crystal's lattice planes lie up to 10.2 Å apart, so each k-point near a band edge was put on a line of 12 across the zone, at right angles to those planes. As a check, the sums were repeated with lines of half as many, and with a Fourier series that is smoother from one line to the next, each time with other random shifts. That changes the given tables of Seebeck coefficients and conductivities by 2% or less, with a coefficient's size taken as at least 86 μV/K and at most 500.", "The undoped values hang on the gap, and the coefficient above all on the assumption that electrons and holes have the same relaxation time. At 900 K they hold only for a perfect crystal, since a real one's defects can outnumber so few carriers. At 300 and 600 K so few carriers cross the gap that they aren't given.", "The highest power factor is sought among the dopings of 10¹⁷ to 10²¹ per cm³ that give the coefficient the carriers' own sign, and leave the Fermi level within 0.5 eV of the gap. At 600 and 900 K it is still rising at one of those limits. At 600 K its coefficient is under 100 μV/K in size, so the carriers' own conduction of heat would leave a poor thermoelectric."]}, "run_times": {"this_property": ["r²SCAN single point, 2 runs (12 atoms): 7 s (36 k-points) and 12 s (120 k-points) on 4 vCPUs (AMD EPYC).", "r²SCAN single point with band energies (12 atoms, 36 k-points, bands at 63 k-points): 13 s on 16 vCPUs (AMD EPYC).", "r²SCAN single point with band energies, 3 runs (12 atoms, 36 k-points): from 7 s (bands at 11 k-points) to 13 s (bands at 18 k-points) on 4 vCPUs (AMD EPYC), summing to 29 s.", "r²SCAN+SOC single point with band energies, 16 runs (12 atoms, 36 k-points): from 13 s (bands at 5 k-points) to 2.5 min (bands at 85 k-points) on 16 vCPUs, summing to 14 min.", "Gaussian-process model of a hybrid's correction to the bands, 4 runs: 2 s each on 4 vCPUs (AMD EPYC), summing to 8 s.", "HSE06+SOC single point with band energies, 6 runs (12 atoms, 15 k-points, light settings): from 78 s (bands at 6 k-points) to 99 s (bands at 9 k-points) on 32 vCPUs (AMD EPYC), summing to 8.9 min.", "BoltzTraP2, band interpolation and Boltzmann transport, 3 runs (12 atoms, 10 bands): from 28 s to 55 s (both of those: 1,004 irreducible k-points) on 4 vCPUs (AMD EPYC), summing to 2.1 min.", "BoltzTraP2, band interpolation and search for valleys (12 atoms, 10 bands, 416 irreducible k-points): 17 s on 4 vCPUs (AMD EPYC).", "Together these used 8.7 vCPU-hours."]}}